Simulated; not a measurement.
{"formula": "Nb2C", "space_group": "P-3m1", "property": "lattice thermal conductivity", "of": {"temperature_K": 300}, "method": {"name": "the phonons' Boltzmann equation with three-phonon, four-phonon and isotope scattering but none by electrons, and wave-like tunnelling between branches, on forces from r²SCAN", "program": "The DFT code, phono3py 4.13 and FourPhonon 1.3, with our own scripts for the force constants", "known_error": "In our test on six metals, against the lattice's part in published calculations that have the electrons' scattering, three came within 15% and three were about 2 to 4 times too high, and four carbides and nitrides that we checked for their high values were 4 to 9 times too high."}, "notes": ["The conductivity is a mean over directions, for the perfect lattice as it is at 0 K, whether or not that survives to this temperature.", "The force constants were fitted to the forces in 96 randomly displaced supercells, without the long-range forces of Born charges, which need a gap.", "In r²SCAN the crystal has no gap, or one of under 0.1 eV. Heat that electrons carry, which is most of a good metal's, is left out, and so is their scattering of phonons. In our test, InAs, InSb and black phosphorus, whose calculated gaps are under 0.1 eV, came within 13% of their measured conductivities. Cu, TiC and θ-TaN came within 15% of the lattice's part in published calculations that have that scattering, but W was 4 times as high. Al was about 2 to 3.5 times as high as published even without it. TiN, HfN, TaC and NbC, which were checked for their high values, were 4 to 9 times as high as published lattice parts.", "The strongest bonds set the cubic forces' share, which says little of a loosely held atom.", "The carriers' medians are weighted by the heat that each mode carries, and that of the free path needn't be the product of the other two. These medians follow whichever modes still carry the heat, so more scattering can raise them.", "The carriers' speed along a direction is only its part that way, and the figures that name no direction are of the mean.", "Branches are counted from the lowest at each wavevector.", "The phonons' mesh has 5,733 wavevectors, and a listed mode's share of the heat is that of all its equivalent wavevectors together. The modes nearest Γ also stand for the longer waves that the mesh misses, so their shares, and those of the lowest frequencies, depend on the mesh.", "The grains' walls are taken to scatter every phonon.", "The heat capacity and the diffusivity too are the vibrations' alone.", "The supercells' electrons are smeared by 0.2 eV, which weakens any anomaly that comes from the Fermi surface.", "Wavevectors q are in the reciprocal axes of the conventional cell.", "The remaining notes are on the crystal's structure and ground state.", "A real form can lie above another if it is made at high pressure or temperature. DFT can also misrank two forms, as r²SCAN puts rutile above anatase, and hcp Co above bcc."], "caution": "Some of these results are doubtful; see the notes after them.", "structure": {"cell": {"a": 3.133, "c": 4.983}, "sites": [["Nb", "2d", "1/3", "2/3", 0.2504], ["C", "1a", 0, 0, 0]], "relaxed_in": "r²SCAN", "starting_structure": "a calculated one from the Materials Project"}, "values": {"conductivity_W_per_m_K": 170, "conductivity_by_axis_W_per_m_K": {"a": 230, "b": 230, "c": 54}, "isotopically_pure_conductivity_W_per_m_K": 170, "conductivity_in_100_nm_grains_W_per_m_K": 55, "lattice_thermal_diffusivity_mm2_per_s": 74, "isochoric_heat_capacity_MJ_per_m3_K": 2.32, "heat_carriers": {"median_free_path_nm": 210, "median_speed_km_per_s": 2.7, "median_lifetime_ps": 44, "percent_of_heat_capacity_that_carries_half_the_heat": 13}, "heat_carriers_along_the_best_direction": {"median_speed_km_per_s": 2.0, "median_lifetime_ps": 44, "percent_of_heat_capacity_that_carries_half_the_heat": 7.3}, "heat_carriers_along_the_worst_direction": {"median_speed_km_per_s": 1.9, "median_lifetime_ps": 47, "percent_of_heat_capacity_that_carries_half_the_heat": 2.7}, "frequency_below_which_heat_is_carried_cm-1": {"50%": 165, "90%": 222}, "percent_of_heat_by_frequency_cm-1": {"0 to 25": 1, "25 to 50": 5, "50 to 75": 3, "75 to 100": 5, "100 to 125": 10, "125 to 150": 15, "150 to 175": 17, "175 to 200": 18, "200 to 225": 16, "225 to 250": 6, "over 250": 2}, "percent_of_heat_by_branch": {"1": 24, "2": 26, "3": 21, "4": 16, "5": 10, "6": 2, "7 to 9": 0}, "modes_that_carry_the_most_heat": [{"branch": 3, "at": "q = (1/21, 0, 0)", "equivalent_wavevectors": 6, "frequency_cm-1": 43, "speed_km_per_s": 7.4, "lifetime_ps": 110, "percent_of_heat": 1.3}, {"branch": 3, "at": "q = (0, 0, 1/13)", "equivalent_wavevectors": 2, "frequency_cm-1": 38, "speed_km_per_s": 7.3, "lifetime_ps": 260, "percent_of_heat": 0.9}, {"branch": 2, "at": "q = (0, 1/21, 1/13)", "equivalent_wavevectors": 6, "frequency_cm-1": 33, "speed_km_per_s": 4.8, "lifetime_ps": 140, "percent_of_heat": 0.5}, {"branch": 2, "at": "q = (1/21, 0, 0)", "equivalent_wavevectors": 6, "frequency_cm-1": 25, "speed_km_per_s": 4.5, "lifetime_ps": 120, "percent_of_heat": 0.5}, {"branch": 2, "at": "q = (1/21, 0, 1/13)", "equivalent_wavevectors": 6, "frequency_cm-1": 35, "speed_km_per_s": 4.7, "lifetime_ps": 120, "percent_of_heat": 0.5}, {"branch": 3, "at": "q = (0, 1/21, 1/13)", "equivalent_wavevectors": 6, "frequency_cm-1": 55, "speed_km_per_s": 6.9, "lifetime_ps": 52, "percent_of_heat": 0.4}, {"branch": 3, "at": "q = (1/21, 0, 1/13)", "equivalent_wavevectors": 6, "frequency_cm-1": 47, "speed_km_per_s": 6.1, "lifetime_ps": 63, "percent_of_heat": 0.4}, {"branch": 3, "at": "q = (2/21, 1/21, 0)", "equivalent_wavevectors": 12, "frequency_cm-1": 109, "speed_km_per_s": 6.3, "lifetime_ps": 38, "percent_of_heat": 0.4}], "heat_capacity_weighted_anharmonic_linewidth_percent_of_frequency": 0.11, "cubic_forces_at_classical_thermal_displacements_percent_of_harmonic": 11, "four_phonon_percent_of_heat_carrying_phonons_scattering": 9, "tunnelling_percent_of_conductivity": 0}, "measured": ["Measured on Nb2C (hcp, P63/mmc): thermal conductivity 17 W/(m K) (296 K)."], "ground_state": {"method": "r²SCAN", "program": "dft", "energy_above_hull_meV_per_atom": 11, "magnetic_order": "none"}, "notes_on_the_results": {"notes": ["Its phonons live so long that scattering by electrons, which is left out, may well dominate. So the conductivity may be several times too high, and fall too fast with temperature.", "The conductivity would be 28% higher without four-phonon scattering, and 47% lower in the relaxation-time approximation. The rise without four-phonon scattering is more than those collisions' share suggests, partly since it rests on modes with little other scattering, which are sampled coarsely.", "Our own correction for the longest sound waves, which phono3py's mesh samples poorly, gives 2% of the conductivity.", "A separate calculation of its harmonic spectrum, by frozen waves, found no imaginary mode at its own wavevectors.", "The remaining notes are on the crystal's structure and ground state.", "The crystal lies 11 meV per atom above another structure of this formula, one from the Materials Project in space group Pnma."]}, "run_times": {"this_property": ["Drawing of randomly displaced supercells: 1 s on 4 vCPUs (AMD EPYC).", "r²SCAN single point, 98 runs: from 6 s (18 atoms, 72 k-points) to 36 s (30 atoms, 120 k-points) on 16 vCPUs (AMD EPYC), summing to 23 min.", "r²SCAN single point, 2 runs (18 atoms, 60 k-points): 17 to 18 s each on 4 vCPUs (AMD EPYC).", "phono3py and FourPhonon, phonon Boltzmann transport with three-phonon scattering and randomly sampled four-phonon processes, after a fit of force constants to given forces (3 atoms, 5,733 three-phonon q-points): 6.5 min on 16 vCPUs (AMD EPYC).", "Together these used 7.9 vCPU-hours."]}}